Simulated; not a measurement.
{"formula": "YRh3Zn2", "space_group": "P6/mmm", "property": "orbital make-up of the electronic states", "method": {"name": "r²SCAN, with Löwdin's projections of the states", "program": "our DFT code", "known_error": "In our tests on 61 crystals, our DFT code and VASP agreed within 0.05 eV on a centre and 1 point on a share nine times in ten, but another choice of orbitals often changes a share by 10 to 60% of itself, and typically moves a centre by 0.1 eV, or by 0.3 for an early metal's d and 0.7 for a metal's p."}, "notes": ["Our DFT code projects the states on free atoms' orbitals, made orthogonal by Löwdin's method, and our own script averages over energy, so counts and shares are approximate.", "A shell's centre is the mean energy of the middle 80% of its filled states, over all its element's atoms, and its marks are the means around their 10% and 90% points. Its count includes its share of the bonds, so a formally empty shell has one too.", "In our tests against measurement (in arXiv:1505.05245 and arXiv:2007.11150), r²SCAN put the d states of Zn and Cd 1.6 to 3.2 eV too high.", "Energies are from the Fermi level, and states are counted down to −12 eV, or −17 for Y 4d and Zn 3d. A shell may have gaps between its marks, so its centre is a mean and needn't be a level. Weight in a distant band can pull a mark far out, and the centre too.", "Densities of states are of both spins, and are converged to about 5%, except beside narrow peaks and in dips. Those at the Fermi level are averaged over about 0.1 eV, so beside a steep edge they take in its tail.", "The rest of the states lies in shells that aren't named, such as most elements' outer s, or in no orbital, as between the atoms. Most metals' empty p shells aren't projected on, so their neighbours' counts and shares take in part of that weight.", "The d shell of Y is wide enough to take in part of the neighbours' states, so its weight in the filled states and at the Fermi level can be too high."], "values": {"filled_shells": {"Y 4d": {"electrons_per_atom": 2.0, "centre_eV": -2.52, "lower_mark_eV": -5.7, "upper_mark_eV": -0.7}, "Rh 4d": {"electrons_per_atom": 8.5, "centre_eV": -2.19, "lower_mark_eV": -4.4, "upper_mark_eV": -0.5}, "Zn 3d": {"electrons_per_atom": 9.9, "centre_eV": -7.16, "lower_mark_eV": -7.4, "upper_mark_eV": -6.5}}, "states_at_the_fermi_level_per_eV_per_atom": 0.57, "mean_states_per_eV_per_atom_in_ranges_from_the_fermi_level": {"−1.5 to 0 eV": 1.1, "−0.3 to 0 eV": 0.65, "0 to 0.3 eV": 0.57, "0 to 1.5 eV": 0.45}, "shares_at_the_fermi_level_percent": {"Rh 4d": 63, "Y 4d": 13, "Zn 3d": 2, "the rest": 22}, "states_at_the_fermi_level_per_eV_per_atom_of_its_element": {"Y 4d": 0.46, "Rh 4d": 0.73, "Zn 3d": 0.028}}, "structure": {"cell": {"a": 5.392, "c": 3.944}, "sites": [["Y", "1a", 0, 0, 0], ["Rh", "3g", 0.5, 0, 0.5], ["Zn", "2c", "1/3", "2/3", 0]], "relaxed_in": "r²SCAN", "starting_structure": "a calculated one from the Alexandria database"}, "ground_state": {"method": "r²SCAN", "program": "our DFT code", "energy_above_hull_meV_per_atom": 74, "magnetic_order": "none"}, "notes_on_the_results": {"notes": ["Within 1.5 eV of the Fermi level the density of states, per eV and atom and averaged over about 0.1 eV, is highest (1.51) at −0.50 eV. Within 1.5 eV of the Fermi level it is lowest (0.29) at +0.80 eV."]}, "run_times": {"this_property": ["Our DFT code, r²SCAN single point with density of states (6 atoms, 576 k-points, 3,332-point k-mesh for the density of states): 25 s on 4 vCPUs (AMD EPYC)."]}}